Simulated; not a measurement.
{"formula": "CaNi2O4", "space_group": "P2/c", "property": "lattice thermal conductivity", "of": {"temperature_K": 300}, "method": {"name": "the phonons' Boltzmann equation with three-phonon, four-phonon and isotope scattering but none by spins, and wave-like tunnelling between branches, on forces from r²SCAN+U", "program": "The DFT code, phono3py 4.13 and FourPhonon 1.3, with our own scripts for the force constants", "known_error": "In our test of r²SCAN near 300 K on 44 crystals that are bonded in three dimensions, it lay typically 13% above single crystals' measured values and 50% above polycrystals', and one in ten was off by a factor of 2. None of those was a metal or a magnet, or held hydrogen."}, "notes": ["The crystal is taken as perfectly ordered, and any mixing of its elements on one kind of site, as in a solid solution, would usually lower the conductivity, and greatly if their masses differ widely.", "The conductivity is a mean over directions, for the perfect lattice as it is at 0 K, whether or not that survives to this temperature.", "The force constants were fitted to the forces in 70 randomly displaced supercells, with Born charges found by perturbation theory with PBEsol+U, on the crystal as relaxed in that, with a U of 6.2 eV on Ni.", "The forces are those of the ferrimagnetic state that was calculated, at 0 K. Heat that the spins carry is left out, and so is their scattering of phonons. That scattering would lower the lattice's part, above all where the spins are disordered. In our test at 300 K, MnF₂, MnO and MnTe, and NiO and Fe₂O₃ with a U, came out at 0.7 to 1.4 times their measured conductivities, but Cr₂O₃ at 3.4 times.", "The strongest bonds set the cubic forces' share, which says little of a loosely held atom.", "The carriers' medians are weighted by the heat that each mode carries, and that of the free path needn't be the product of the other two. These medians follow whichever modes still carry the heat, so more scattering can raise them.", "Branches are counted from the lowest at each wavevector.", "The phonons' mesh has 189 wavevectors, and a listed mode's share of the heat is that of all its equivalent wavevectors together. The modes nearest Γ also stand for the longer waves that the mesh misses, so their shares, and those of the lowest frequencies, depend on the mesh.", "Tunnelling between branches is in the conductivity, and is left out of the shares of the heat and of the medians.", "An element's sites are numbered in the order in which the structure lists them.", "The heat capacity and the diffusivity too are the vibrations' alone.", "Wavevectors q are in the reciprocal axes of the conventional cell.", "The remaining notes are on the crystal's structure and ground state.", "In our tests on oxides, the gap in r²SCAN with a U missed measured ones by 0.5 eV on average, and was about as often too wide as too narrow.", "r²SCAN+U can choose the wrong magnetic order, or give one to a crystal that really has none.", "With a U, an order of the d orbitals can distort a crystal far more than it really does."], "caution": "The crystal's structure or ground state is in some doubt; see the notes after the results.", "values": {"conductivity_W_per_m_K": 7.7, "conductivity_by_axis_W_per_m_K": {"a": 6.9, "b": 9.7, "c": 6.3}, "principal_conductivities_W_per_m_K": [6.3, 7.1, 9.7], "isotopically_pure_conductivity_W_per_m_K": 7.8, "conductivity_in_100_nm_grains_W_per_m_K": 5.3, "conductivity_by_axis_within_one_100_nm_grain_W_per_m_K": {"a": 4.9, "b": 7.1, "c": 4.1}, "frequency_below_which_heat_is_carried_in_100_nm_grains_cm-1": {"50%": 93, "90%": 251}, "percent_of_heat_by_the_lowest_three_branches_in_100_nm_grains": 46, "lattice_thermal_diffusivity_mm2_per_s": 2.7, "isochoric_heat_capacity_MJ_per_m3_K": 2.81, "heat_carriers": {"median_free_path_nm": 41, "median_speed_km_per_s": 4.1, "median_lifetime_ps": 8.5, "percent_of_heat_capacity_that_carries_half_the_heat": 0.66}, "frequency_below_which_heat_is_carried_cm-1": {"50%": 79, "90%": 213}, "percent_of_heat_by_frequency_cm-1": {"0 to 50": 20, "50 to 100": 46, "100 to 150": 16, "150 to 200": 6, "200 to 250": 5, "250 to 300": 3, "over 300": 4}, "percent_of_heat_by_branch": {"1": 17, "2": 21, "3": 16, "4": 13, "5": 11, "6": 2, "7 to 84": 20}, "modes_that_carry_the_most_heat": [{"branch": 3, "at": "q = (0, 1/9, 0)", "equivalent_wavevectors": 2, "frequency_cm-1": 57, "speed_km_per_s": 7.4, "lifetime_ps": 24, "percent_of_heat": 3.9}, {"branch": 4, "at": "q = (1/7, 1/9, 0)", "equivalent_wavevectors": 4, "frequency_cm-1": 84, "speed_km_per_s": 7.1, "lifetime_ps": 13, "percent_of_heat": 3.9}, {"branch": 1, "at": "q = (1/7, 0, 0)", "equivalent_wavevectors": 2, "frequency_cm-1": 33, "speed_km_per_s": 5.0, "lifetime_ps": 40, "percent_of_heat": 3.7}, {"branch": 5, "at": "q = (0, 0, 1/3)", "equivalent_wavevectors": 2, "frequency_cm-1": 73, "speed_km_per_s": 6.9, "lifetime_ps": 18, "percent_of_heat": 3.5}, {"branch": 2, "at": "q = (0, 1/9, 0)", "equivalent_wavevectors": 2, "frequency_cm-1": 32, "speed_km_per_s": 4.2, "lifetime_ps": 52, "percent_of_heat": 2.8}, {"branch": 2, "at": "q = (1/7, 1/9, −1/3)", "equivalent_wavevectors": 4, "frequency_cm-1": 51, "speed_km_per_s": 5.0, "lifetime_ps": 15, "percent_of_heat": 2.5}, {"branch": 3, "at": "q = (1/7, 0, 0)", "equivalent_wavevectors": 2, "frequency_cm-1": 59, "speed_km_per_s": 6.5, "lifetime_ps": 16, "percent_of_heat": 2.5}, {"branch": 4, "at": "q = (1/7, 1/9, −1/3)", "equivalent_wavevectors": 4, "frequency_cm-1": 84, "speed_km_per_s": 6.6, "lifetime_ps": 8.8, "percent_of_heat": 2.5}], "heat_capacity_weighted_anharmonic_linewidth_percent_of_frequency": 2.0, "cubic_forces_at_classical_thermal_displacements_percent_of_harmonic": 15, "four_phonon_percent_of_heat_carrying_phonons_scattering": 4, "tunnelling_percent_of_conductivity": 9}, "structure": {"cell": {"a": 5.841, "b": 4.939, "c": 11.923, "beta": 114.74}, "sites": [["Ca", "2e", 0, 0.1367, 0.25], ["Ca", "2f", 0.5, 0.5277, 0.25], ["Ni", "2a", 0, 0, 0], ["Ni", "2d", 0.5, 0, 0], ["Ni", "4g", 0.2415, 0.4962, 0.9915], ["O", "4g", 0.1161, 0.3222, 0.0987], ["O", "4g", 0.1967, 0.1741, 0.9033], ["O", "4g", 0.3019, 0.1838, 0.586], ["O", "4g", 0.3861, 0.3276, 0.3969]], "relaxed_in": "r²SCAN+U (U = 2.4 eV on Ni)", "starting_structure": "a calculated one from the Materials Project"}, "ground_state": {"method": "r²SCAN+U", "program": "dft", "energy_above_hull_meV_per_atom": 7, "magnetic_order": "ferrimagnetic", "kind_of_order_is_decided_in_this_method": false}, "notes_on_the_results": {"notes": ["The direction of the lowest principal value lies 8° from c.", "The conductivity would be 3% higher without four-phonon scattering, and 1% lower in the relaxation-time approximation.", "Our own correction for the longest sound waves, which phono3py's mesh samples poorly, gives 16% of the conductivity.", "The grains' walls are taken to scatter every phonon. The conductivity in grains includes 0.69 W/(m K) of tunnelling, which was calculated again with the walls' scattering added to the modes' widths. The values by axis within one grain include tunnelling.", "Tunnelling isn't calculated again for the mean values without four-phonon scattering and with one isotope of each element, but is held at 0.68 W/(m K).", "By the fitted force constants, the lowest optical mode at Γ is 58 cm⁻¹, moving the atoms mostly along a, with 66% of its kinetic energy on Ni (33% on Ni3 and 17% on Ni2) and 32% on O; and the lowest mode of the waves that double the cell, at q = (0, 0, 1/2), is 37 cm⁻¹, moving the atoms mostly along a, with 57% of its kinetic energy on Ni (28% on Ni3 and 14% on Ni2), 30% on O and 13% on Ca. Under 40 cm⁻¹ the fit can be off by tens of cm⁻¹, and can hide a weak instability. A mode can be low because its atoms are heavy, so these shares needn't show which atom is held most loosely.", "A separate calculation of its harmonic spectrum, by frozen waves, found no imaginary mode at its own wavevectors.", "The remaining notes are on the crystal's structure and ground state.", "The crystal's relaxation began in space group Pmmn with 28 atoms in the primitive cell, and didn't keep that symmetry.", "The magnetic order is undecided, since the lowest states are too close to rank with confidence.", "The gap depends on the order: in r²SCAN+U and on the same k-points, another state, with a net moment of 1.5 μB per formula unit, has a gap that is 0.25 eV narrower.", "Against the structure on which the magnetic orders were first compared, the lowest one's relaxation strains the crystal by up to 4.4% and shifts atoms by up to 0.27 Å."]}, "run_times": {"this_property": ["Drawing of randomly displaced supercells: 2 s on 4 vCPUs (AMD EPYC).", "r²SCAN+U single point, 74 runs (spin-polarised): from 42 s (84 atoms, 8 k-points) to 4.1 min (140 atoms, 2×2×2 k-mesh) on 16 vCPUs, summing to 2.3 h.", "PBEsol+U single point, 2 runs (28 atoms, 36 k-points, spin-polarised): 17 to 26 s each on 4 vCPUs (AMD EPYC).", "PBEsol+U single point (28 atoms, 128 k-points, spin-polarised): 27 s on 16 vCPUs (AMD EPYC).", "PBEsol+U search for the lowest filling of the orbitals (28 atoms, 8 k-points, spin-polarised, light settings): 32 s on 4 vCPUs (AMD EPYC).", "PBEsol+U relaxation (28 atoms, 60 k-points, spin-polarised, 8 steps): 30 s on 16 vCPUs (AMD EPYC).", "PBEsol+U single point with band energies, 3 runs (28 atoms, 128 k-points, spin-polarised): from 21 s (bands at 20 k-points) to 59 s (bands at 152 k-points) on 16 vCPUs (AMD EPYC), summing to 1.8 min.", "PBEsol+U DFPT permittivity and Born charges with their ground state (28 atoms, 128 k-points, further k-points of its own for the field's response, spin-polarised): 3.4 min on 16 vCPUs (AMD EPYC).", "phono3py and FourPhonon, phonon Boltzmann transport with three-phonon scattering and randomly sampled four-phonon processes, after a fit of force constants to given forces (28 atoms, 189 three-phonon q-points): 9.4 min on 16 vCPUs (Intel Xeon).", "Together these used 41 vCPU-hours."]}}